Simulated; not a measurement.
{"formula": "K2LiScP2", "space_group": "Ibam", "property": "spin–orbit splittings at the band edges", "method": {"name": "r²SCAN with spin–orbit coupling", "program": "dft", "known_error": "In our tests on 11 semiconductors with no atom heavier than tellurium, r²SCAN's split-off energies were typically 5% under the measured ones (in Carrier and Wei, arXiv:cond-mat/0403409), while its gaps are usually too narrow, and its spin splittings have had only one test against measurement (Sakano et al., arXiv:1205.3005)."}, "notes": ["The bands, and so the gap, were made self-consistent with spin–orbit coupling, with no atom moved.", "The crystal has an inversion, which with time reversal keeps every level twofold, so no band's spins are split.", "Coordinates of k are in the reciprocal axes of the conventional cell.", "The remaining notes are on the crystal's structure and ground state.", "The gap in r²SCAN+rVV10 is typically 20 to 30% too narrow, by our tests."], "values": {"r²SCAN_gap_without_the_coupling_eV": 1.59, "r²SCAN_gap_with_the_coupling_eV": 1.59, "valence_top_at": "near k = (0.48, 0, 0)", "conduction_bottom_at": "near k = (0.58, 0, 0)", "valence_spin_splitting_meV": 0, "valence_spin_splitting_coefficient_α_eV_Å": 0, "conduction_spin_splitting_meV": 0, "conduction_spin_splitting_coefficient_α_eV_Å": 0}, "structure": {"cell": {"a": 6.419, "b": 14.464, "c": 6.493}, "sites": [["K", "8j", 0.2118, 0.1794, 0], ["Li", "4a", 0, 0, 0.25], ["Sc", "4b", 0.5, 0, 0.25], ["P", "8j", 0.2343, 0.4095, 0]], "relaxed_in": "r²SCAN+rVV10", "starting_structure": "a calculated one from the Open Quantum Materials Database"}, "ground_state": {"method": "r²SCAN+rVV10", "program": "dft", "energy_above_hull_meV_per_atom": 0, "magnetic_order": "none"}, "notes_on_the_results": {"notes": ["Without the coupling, neither edge is a threefold level that lies clear of the other bands, so no split-off energy is given."]}, "run_times": {"this_property": ["r²SCAN single point, 2 runs (12 atoms): 8 s (32 k-points) and 16 s (128 k-points) on 4 vCPUs.", "r²SCAN single point with band energies (12 atoms, 32 k-points, bands at 60 k-points): 4 s on 16 vCPUs (AMD EPYC).", "r²SCAN single point with band energies, 2 runs (12 atoms, 32 k-points): 12 s (bands at 20 k-points) and 15 s (bands at 27 k-points) on 4 vCPUs (Intel Xeon).", "r²SCAN+SOC single point with band energies (12 atoms, 32 k-points, with a search for the band edges over many further k-points): 14 s on 16 vCPUs (Intel Xeon).", "Together these used 8.2 vCPU-minutes."]}}